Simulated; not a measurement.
{"formula": "Ba3ZnPtO6", "space_group": "R-3c", "property": "point defect", "of": {"defect": "Ba vacancy"}, "method": {"name": "r²SCAN supercell at one k-point, searched from several starting structures in PBEsol, corrected for its size, and set against HSE06's band edges", "program": "VASP 6.6.1, with our DFT code for the band edges and the permittivity, and pydefect 0.10.1 for the correction", "known_error": "This sort of defect wasn't checked systematically, but donors' levels deeper than 0.1 eV were 0.4 eV from measured ones on average, and anion vacancies' 0.6 eV, and localised holes were up to 0.8 eV too deep; formation energies were 0.5 eV off for Schottky and Frenkel pairs, nearly all in halides, and a like calculation of neutral oxygen vacancies was 0.8 eV off."}, "notes": ["Charges from +2 to −2 were calculated, in a supercell of 66 atoms whose images lie 10.1 Å apart. There, at one mean-value k-point, away from Γ, VASP relaxed 35 defect structures with PBEsol, and then, with r²SCAN, the best at each charge that the defect held. A relaxation stops, often at its first step in the second functional, once it is predicted to gain under 4 meV more in the first or 8 meV in the second, and that gain is counted. One that runs out of steps may have up to 50 meV left. The size correction (after Kumagai and Oba) uses a static permittivity of 15.1 to 15.2 by axis.", "At a charge of 0 or above, the vacancy's holes can bond the anions around it in many ways. So further starting structures brought those anions together, or moved one towards the empty site. The most promising new structures, if any, were also relaxed in r²SCAN, and count where it finds them clearly lower. A still lower one isn't ruled out.", "In such a compound of Pt, HSE06's gap may be too wide as well as too narrow, and the levels' depths err with it. The edges' error also passes into the formation energies of charged states, and of those with a shallow or localised carrier.", "The remaining notes are on the crystal's structure and ground state.", "In our tests on compounds of Rh, Ir, Pd, Pt or Au with oxygen or a halogen, the gap in r²SCAN was typically 30 to 50% narrower than HSE06's, which may itself be too wide.", "With spin–orbit coupling a gap in r²SCAN is usually too narrow, so it needn't be nearer the real one than the gap without."], "caution": "Some of these results are doubtful; see the notes after them.", "structure": {"cell": {"a": 10.118, "c": 11.49}, "sites": [["Ba", "18e", 0.3621, 0, 0.25], ["Zn", "6a", 0, 0, 0.25], ["Pt", "6b", 0, 0, 0], ["O", "36f", 0.0161, 0.1619, 0.3856]], "relaxed_in": "r²SCAN", "starting_structure": "a guess, made by putting other elements into another crystal's structure, and relaxing or resizing it with learned potentials"}, "values": {"host_band_gap_eV": 4.31, "stable_charges": [0, -1, -2], "further_charges_may_be_stable": true, "transition_levels": [{"charges": "0/-1", "above_valence_band_eV": null, "below_conduction_band_eV": null}, {"charges": "-1/-2", "above_valence_band_eV": 0.88, "below_conduction_band_eV": 3.44, "kind": "hole localised at the defect"}], "formation_energy_with_fermi_level_at_valence_band_top_eV": {"0": null, "-1": 3.37, "-2": 4.25}, "formation_energy_with_fermi_level_in_mid_gap_eV": -0.07, "growth_for_these_energies": {"favours_the_defect": "most", "chemical_potentials_from_elements_at_0_K_eV": {"Ba": -4.87}, "in_equilibrium_with": ["O₂ gas at 1000 K and 1 bar", "solid ZnO from the Materials Project", "solid BaPtO₃ (structure by analogy)"]}, "opposite_growth": {"chemical_potentials_from_elements_at_0_K_eV": {"Ba": -3.94}, "in_equilibrium_with": ["solid Ba₂PtO₃ (structure by analogy)", "solid Ba₂ZnO₃ from the Materials Project"], "adds_to_formation_energy_eV": 0.94}, "unpaired_electrons": {"-1": 1, "-2": 0}, "capture_of_a_carrier": {"charge_before": -1, "captures": "electron", "zero_phonon_line_eV": 3.44, "relaxation_energy_eV": 0.68, "mean_phonon_energy_meV": 62, "huang_rhys_factor": 10.8, "classical_barrier_to_nonradiative_capture_eV": 2.82, "emission_peak_if_radiative_eV": 2.76, "emission_width_at_300_K_eV": 0.53}}, "ground_state": {"method": "r²SCAN", "program": "our DFT code", "energy_above_hull_meV_per_atom": 0, "magnetic_order": "none"}, "notes_on_the_results": {"notes": ["Aligned by the mean electrostatic potential, HSE06's valence-band top lies 0.87 eV below r²SCAN's, and its conduction-band bottom 0.49 eV above r²SCAN's, whose gap is 2.94 eV with the supercell's settings. These values leave out spin–orbit coupling, which narrows the ground state's gap by 0.10 eV. Unless it is said below, a deep level stays put while those edges move, so its depth changes by that edge's shift.", "The level (0/−1) isn't given: a further hole may well be held like the one before it, but this method can't show how deeply. At the level (−1/−2) the hole is localised on a single Pt (one with 6 O neighbours). Its energy is taken from the orbital that it empties, in the distorted cell with that orbital filled, since r²SCAN would spread it out, and moves with the valence-band top from r²SCAN to HSE06. It isn't known whether the defect can turn positive.", "At a charge of −2, its 8 nearest O (at first 2.62 to 2.85 Å away) move about 0.1 Å outwards. At a charge of −1 the defect has the localised hole. 49% of its orbital is on one Pt, with 29% in all on two O nearby. The Pt's 6 bonds to O, of 2.05 Å, shorten by between 0.01 and 0.09 Å.", "At a charge of 0 it or the atoms near it can rearrange, but the best such structure that was found misses being stable by 0.62 eV where it comes nearest: its 8 nearest O (at first 2.62 to 2.85 Å away) move by up to 0.3 Å outwards and 0.7 Å inwards, and two O have formed a bond of 1.49 Å.", "At a charge of −1 the defect can capture an electron from the conduction-band bottom, which frees 3.44 eV. The atoms then move, by 2.2 amu^½ Å in mass-weighted distance, and give 0.68 eV to phonons, so the emission peaks at 2.76 eV. Of that relaxation, 0.31 eV is the correction for the cell's size, mostly for the ions' polarisation beyond it. The motion and its forces are only those within the cell. By the forces that set off that motion, the phonons' mean energy is 62 meV, and so the Huang–Rhys factor is 11. That makes the band 0.48 eV wide at half its height in the cold, and 0.53 eV at 300 K. The two states' parabolas cross 2.8 eV up, which is the classical barrier to capture without light. Any error in HSE06's gap passes into these energies. Stiff modes rule the phonons' mean energy, so the Huang–Rhys factor is a lower bound. The electron is taken from its band's edge, though by this method it first traps itself in this crystal, by 1.22 eV, which would lower the zero-phonon line by as much. In our tests in GaN, this method's emission peaks were 0.15 to 0.9 eV too low.", "These further numbers aren't settled. By r²SCAN's own states, at +2, 0 and −2, without the trapped one, (0/−2) lies 0.19 eV above the valence-band top.", "With the Fermi level at the conduction-band bottom, Zn on Ba's site and a distant vacancy of Zn together cost 0.6 eV less, so there this vacancy may turn into such a pair. By this method a hole also traps itself in the perfect crystal, by 0.35 eV, so no more than the rest of its depth binds it to the defect.", "These numbers aren't settled, and are only for information. With the Fermi level at the valence-band top, the formation energy came out at 3.25 eV or less at a charge of 0. A bound isn't a run's energy, but that of the next charge with a weakly bound carrier added.", "With the Fermi level at the valence-band top, the formation energy is 4.68 eV at a charge of +2. By these runs that charge is never stable, and in a larger cell the defect may not keep it.", "O₂ is taken as no richer than at 1000 K and 1 bar, and all else is at 0 K. With the Fermi level less than 2.19 eV below the conduction-band bottom its energy is below zero, so it would form until it had pushed the Fermi level back."]}, "run_times": {"this_property": ["Our DFT code, r²SCAN single point (22 atoms, 32 k-points): 15 s on 4 vCPUs (Intel Xeon).", "Our DFT code, HSE06 single point with band energies (22 atoms, 3×3×3 k-mesh, bands at 1 k-point): 57 s on 16 vCPUs (Intel Xeon).", "Our DFT code, r²SCAN single point with band energies (22 atoms, 54 k-points, bands at 4 k-points): 23 s on 4 vCPUs (Intel Xeon).", "Our DFT code, r²SCAN DFPT Γ-point phonons, permittivity and Born charges with their ground state (22 atoms, 32 k-points, further k-points of its own for the field's response): 36 s on 16 vCPUs (AMD EPYC).", "pydefect, finite-size charge corrections, 29 runs: 1 to 4 s each on 4 vCPUs (AMD EPYC), summing to 70 s.", "Its runs, timed or not, include those on the perfect crystal, and any on an element, but not those behind its hull of competing phases."]}}